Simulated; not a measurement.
{"formula": "C10H8Cl2O4", "space_group": "P-1", "property": "orbital make-up of the electronic states", "method": {"name": "r²SCAN+rVV10, with Löwdin's projections of the states", "program": "our DFT code", "known_error": "In our tests on 61 crystals, our DFT code and VASP agreed within 0.05 eV on a centre and 1 point on a share nine times in ten, but another choice of orbitals often changes a share by 10 to 60% of itself, and typically moves a centre by 0.1 eV, or by 0.3 for an early metal's d and 0.7 for a metal's p."}, "notes": ["Our DFT code projects the states on free atoms' orbitals, made orthogonal by Löwdin's method, and our own script averages over energy, so counts and shares are approximate.", "A shell's centre is the mean energy of the middle 80% of its filled states, over all its element's atoms, and its marks are the means around their 10% and 90% points. Its count includes its share of the bonds, so a formally empty shell has one too.", "What a shell has below the lowest energy that is counted, as in the 2s bands of N, O and F, is left out, so its count can be short.", "Energies are from the valence-band top, and states are counted down to −12 eV. A shell may have gaps between its marks, so its centre is a mean and needn't be a level. Weight in a distant band can pull a mark far out, and the centre too.", "The shares of the highest filled and the lowest empty state are means over any states that are degenerate with them. Those within 0.3 eV can differ, since a flatter band nearby can outweigh that state.", "The rest of the states lies in shells that aren't named, such as most elements' outer s, or in no orbital, as between the atoms.", "The remaining notes are on the crystal's structure and ground state.", "In a crystal of molecules, the gap in r²SCAN+rVV10 was typically 35 to 45% narrower than by G₀W₀ in our tests."], "structure": {"cell": {"a": 6.907, "b": 7.594, "c": 10.458, "alpha": 97.47, "beta": 110.09, "gamma": 88.15}, "sites": [["C", "2i", 0.1765, 0.2165, 0.2426], ["C", "2i", 0.1788, 0.6917, 0.1278], ["C", "2i", 0.2086, 0.2945, 0.3876], ["C", "2i", 0.2072, 0.1758, 0.4777], ["C", "2i", 0.2414, 0.6166, 0.3487], ["C", "2i", 0.2398, 0.4763, 0.435], ["C", "2i", 0.2395, 0.2357, 0.6147], ["C", "2i", 0.2715, 0.5355, 0.5726], ["C", "2i", 0.2733, 0.4165, 0.6626], ["C", "2i", 0.3349, 0.151, 0.0767], ["H", "2i", 0.0794, 0.7998, 0.145], ["H", "2i", 0.1176, 0.626, 0.0232], ["H", "2i", 0.1879, 0.0349, 0.4429], ["H", "2i", 0.2465, 0.0273, 0.0388], ["H", "2i", 0.2592, 0.2533, 0.0133], ["H", "2i", 0.2969, 0.6759, 0.6087], ["H", "2i", 0.3338, 0.7437, 0.1498], ["H", "2i", 0.4922, 0.1351, 0.0777], ["O", "2i", 0.0121, 0.1601, 0.1618], ["O", "2i", 0.1851, 0.5574, 0.2148], ["O", "2i", 0.287, 0.7706, 0.3949], ["O", "2i", 0.3527, 0.2098, 0.217], ["Cl", "2i", 0.237, 0.084, 0.7226], ["Cl", "2i", 0.3187, 0.4941, 0.8328]], "relaxed_in": "r²SCAN+rVV10", "starting_structure": "a measured one from the Crystallography Open Database"}, "values": {"filled_shells": {"C 2p": {"electrons_per_atom": 2.6, "centre_eV": -4.92, "lower_mark_eV": -9.0, "upper_mark_eV": -1.1}, "H 1s": {"electrons_per_atom": 0.7, "centre_eV": -4.97, "lower_mark_eV": -9.2, "upper_mark_eV": -2.2}, "O 2p": {"electrons_per_atom": 4.3, "centre_eV": -3.5, "lower_mark_eV": -7.2, "upper_mark_eV": -0.8}, "Cl 3p": {"electrons_per_atom": 5.0, "centre_eV": -2.89, "lower_mark_eV": -6.3, "upper_mark_eV": -0.9}}, "shares_within_0.3_eV_of_the_valence_band_top_percent": {"C 2p": 57, "Cl 3p": 25, "O 2p": 16, "the rest": 1}, "shares_within_0.3_eV_of_the_conduction_band_bottom_percent": {"C 2p": 75, "O 2p": 17, "Cl 3p": 3, "H 1s": 1, "the rest": 4}, "shares_of_the_highest_filled_state_percent": {"C 2p": 54, "Cl 3p": 25, "O 2p": 20, "the rest": 1}, "shares_of_the_lowest_empty_state_percent": {"C 2p": 74, "O 2p": 19, "Cl 3p": 2, "H 1s": 1, "the rest": 4}}, "ground_state": {"method": "r²SCAN+rVV10", "program": "our DFT code", "energy_above_hull_meV_per_atom": 263, "magnetic_order": "none"}, "notes_on_the_results": {"notes": ["The remaining notes are on the crystal's structure and ground state.", "Its volume ends 9% smaller than in the measured structure from which it began. The calculation leaves out thermal and zero-point expansion."]}, "run_times": {"this_property": ["Our DFT code, r²SCAN+rVV10 single point with density of states (48 atoms, 48 k-points, 432-point k-mesh for the density of states): 2.7 min on 16 vCPUs (Intel Xeon)."]}}